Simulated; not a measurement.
{"formula": "MnTeSe4", "space_group": "P2/m", "property": "Bader charges", "method": {"name": "r²SCAN+rVV10, with Bader's analysis of the density", "program": "our DFT code", "known_error": "In our tests on over 100 crystals, our DFT code's and VASP's mean charges of an element differed by 0.01 e in the median, and by about 0.3 e at most, in perchlorates, where our DFT code's match a calculation with all the electrons."}, "notes": ["Sites are numbered by element in the order of the structure's list, and are given only where an element's atoms differ by 0.05 e or more.", "A Bader charge is not an oxidation state: in a salt it's usually smaller, and in an alloy it also counts how the atoms share the space.", "Our own script averages the atoms' charges, and gives any maximum of the density on a bond between two like atoms of a non-metal or metalloid to those atoms.", "Electrons between the atoms, as in an electride, count as an atom's unless the density has a maximum there.", "The values leave out spin–orbit coupling.", "The remaining notes are on the crystal's structure and ground state.", "Without a U, r²SCAN+rVV10 can turn an insulating sulfide or selenide with moments into a metal, as r²SCAN did GaV₄S₈ in our tests, though most such metals had no gap in HSE06 either.", "r²SCAN+rVV10 can give a metal moments that are too large, or that the real one lacks, and can choose the wrong order."], "values": {"mean_charges_e": {"Mn": 1.15, "Te": 0.89, "Se": -0.51}, "charges_of_unlike_sites_e": {"Se1": -0.48, "Se2": -0.54}, "mean_basin_volumes_Å3": {"Mn": 10.8, "Te": 21.5, "Se": 27.9}}, "structure": {"cell": {"a": 5.852, "b": 3.749, "c": 6.572, "beta": 91.09}, "sites": [["Mn", "1a", 0, 0, 0], ["Te", "1f", 0, 0.5, 0.5], ["Se", "2m", 0.2686, 0, 0.3062], ["Se", "2n", 0.2471, 0.5, 0.8629]], "relaxed_in": "r²SCAN+rVV10", "starting_structure": "a calculated one from the Open Quantum Materials Database"}, "ground_state": {"method": "r²SCAN+rVV10", "program": "our DFT code", "energy_above_hull_meV_per_atom": 48, "magnetic_order": "ferromagnetic"}, "run_times": {"this_property": ["Our DFT code, r²SCAN+rVV10 single point with Bader charges (6 atoms, 616 k-points, spin-polarised): 37 s on 16 vCPUs (AMD EPYC)."]}}